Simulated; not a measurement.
{"formula": "RbBe2P3O10", "space_group": "C2/c", "property": "point defect", "of": {"defect": "F on O's site", "site": ["O", "8f", 0.1707, 0.0675, 0.8625]}, "method": {"name": "HSE06 supercell at one k-point, with the atoms held where r²SCAN left them after a search in PBEsol, and corrected for its size", "program": "VASP 6.6.1, with our DFT code for the band gap and the permittivities, and pydefect 0.10.1 for the correction"}, "notes": ["The remaining notes are on the crystal's structure and ground state.", "The gap in r²SCAN is typically 20 to 30% too narrow, by our tests."], "caution": "Some of these results are doubtful; see the notes after them.", "structure": {"cell": {"a": 12.213, "b": 8.715, "c": 8.956, "beta": 117.4}, "sites": [["Rb", "4e", 0, 0.2001, 0.25], ["Be", "8f", 0.2438, 0.0438, 0.0623], ["P", "4e", 0, 0.6188, 0.25], ["P", "8f", 0.1828, 0.1849, 0.7467], ["O", "8f", 0.0486, 0.2709, 0.6523], ["O", "8f", 0.106, 0.4727, 0.8763], ["O", "8f", 0.1707, 0.0675, 0.8625], ["O", "8f", 0.1955, 0.115, 0.6018], ["O", "8f", 0.2246, 0.1893, 0.1629]], "relaxed_in": "r²SCAN", "starting_structure": "a measured one from the Crystallography Open Database"}, "values": {"host_band_gap_eV": 7.6, "stable_charges": [1, -1], "transition_levels": [{"charges": "+1/-1", "above_valence_band_eV": 4.64, "below_conduction_band_eV": 2.95}]}, "ground_state": {"method": "r²SCAN", "program": "our DFT code", "energy_above_hull_meV_per_atom": 0, "magnetic_order": "none"}, "notes_on_the_results": {"notes": ["Charges from +1 to −1 were calculated, in a supercell of 128 atoms whose images lie 12.2 Å apart. There, at one mean-value k-point, away from Γ, VASP relaxed 14 defect structures with PBEsol, and then, with r²SCAN, the best at each charge that the defect held. A relaxation stops, often at its first step in the second functional, once it is predicted to gain under 4 meV more in the first or 8 meV in the second, and that gain is counted. One that runs out of steps may have up to 50 meV left. The size correction (after Kumagai and Oba) uses a static permittivity of 4.7 to 6.1 by axis. Of three sites it is on the one that is lowest at a charge of +1, by 0.17 and 1.17 eV in PBEsol. Its other charges were started only there, and on another site its levels may differ. Of the five sites that O has, only three were calculated.", "VASP then ran HSE06 on three of the defect's structures and on the perfect cell, with the atoms held. Those are the states that were stable in r²SCAN or might become so, and the hybrid hasn't tested any other charge. The valence-band top is the perfect cell's highest level, moved by r²SCAN's step from its k-point to the true top, and the gap of 7.6 eV is HSE06's by our DFT code.", "As the Fermi level rises through the gap, the defect's charge goes from +1 to −1. (+1/−1) lies 4.64 eV above the valence-band top and 2.95 eV below the conduction-band bottom. It takes more than one electron at once (negative U), and there the charge 0 lies 0.54 eV higher.", "Counting from the valence-band top, the study from r²SCAN's energies, in the same gap, has (+1/−1) at 4.56 eV.", "At a charge of +1, it has 1 P at 1.61 Å and 1 Be at 1.92 Å, where O had 1 P at 1.51 Å and 1 Be at 1.60 Å. At a charge of −1, it has 1 Be at 1.50 Å, where O had 1 P at 1.51 Å and 1 Be at 1.60 Å (of which 1 P is now 3.18 Å away), and lies 2.3 Å off the site, and one Be atom has moved 0.8 Å off its site.", "At a charge of −1 it has moved so far that it is really an interstitial beside a vacancy. Only the nearest neighbours are listed, so longer bonds may be left out.", "HSE06 often makes so wide a gap too narrow, by a few tenths of an eV or, in the widest, by over 2 eV, so levels may lie further from one edge or both than is given, and one just inside the true gap may be missed."], "on_the_method": {"known_error": "Twenty donors' levels were 0.13 eV from measured ones on average, but the eight deeper than 0.1 eV were 0.3 off and the worst 1.2."}}, "run_times": {"this_property": ["Our DFT code, r²SCAN single point (32 atoms, 3×3×3 k-mesh): 12 s on 4 vCPUs (AMD EPYC).", "Our DFT code, HSE06 single point with band energies (32 atoms, 16 k-points, bands at 1 k-point): 68 s on 16 vCPUs (AMD EPYC).", "Our DFT code, r²SCAN single point with band energies (32 atoms, 48 k-points, bands at 4 k-points): 10 s on 16 vCPUs (AMD EPYC).", "Our DFT code, r²SCAN DFPT Γ-point phonons, permittivity and Born charges with their ground state (32 atoms, 3×3×3 k-mesh, further k-points of its own for the field's response): 52 s on 16 vCPUs (AMD EPYC).", "pydefect, finite-size charge corrections, 15 runs: 2 to 3 s each on 4 vCPUs, summing to 36 s.", "Its runs, timed or not, include those on the perfect crystal, and the semilocal search for the defect's structures."]}}